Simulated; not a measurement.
{"film": "amorphous InGaZnO₄ of low density (4.75 g/cm³)", "defect": "one added H", "method": "Plane-wave PAW DFT in VASP 6.6.1, with the potentials In_d, Ga_d_GW, Zn, O and H, at 450 eV, in a periodic amorphous cell of about 72 metal atoms, made self-consistent at the one k-point (¼, ¼, ¼). Each run begins with a rough one in PBEsol, which in a charged cell gives a BRMIX warning, as it starts from neutral atoms. Every run is a single point at a structure that r²SCAN relaxed in our DFT code, in a cell that a learned potential had quenched. A defect's structure is a minimum from a search about one site. It needn't be the lowest there, nor its charge the stable one. The cell has one defect for about 100 O, and a uniform background cancels any charge. Its O are matched to the perfect film's by the least movement, which also names any vacant site, and a distance from the defect is from the nearest of that site and its H. r²SCAN and LAK are meta-GGAs, and HSE06 is a screened hybrid. A shift is a core electron's binding energy, as XPS sees it, less its element's mean in the perfect cell. An initial-state shift has no hole, and is that of the depth of r²SCAN's 1s level, for the metals too. A shift with the hole comes from the cost in total energy of taking an electron from one atom's O 1s, In 3d, Ga 2p or Zn 2p shell and out of the cell, while the valence electrons relax, without spin, and the atoms and the other core electrons are held. That cost less the 1s level's depth is set against its mean over eight O, or two atoms of that metal, drawn at random from the perfect cell, and the difference is added to the initial-state shift. A defect's cell is aligned with the perfect one on the levels of the half of the atoms that lie furthest from the defect. The atoms described are any hydroxyl's O, the nearest metal to any H on metal and, where electrons are trapped, the nearby metal or pair of metals whose spheres gain most s electrons in r²SCAN. Beside an H, those must also match the metals that hold the electrons in our DFT code. If that leaves no O or no metal, the most changed one is added, which is that within 4 Å whose 1s level the defect moves most, up or down. In, Ga and Zn count as bonded to O within 2.65, 2.35 and 2.5 Å, and to H within 2.45, 2.2 and 2.25, and H to O within 1.3.", "film's_making": "The film is modelled by 8 cubic, periodic and stoichiometric cells of 168 atoms, with no surface and no hydrogen of their own. A learned potential cooled each from a melt, at 10 K/ps from 1,900 to 700 K, in a swollen box that it then released, which left it less dense, with wider voids. r²SCAN relaxed the cells to zero pressure, though a cube keeps a shear stress of about 1 GPa, and aged them: it put a vacancy (neutral, and +2) or a proton at each O, or a hydride beside each metal atom, relaxed, undid that and relaxed again, and kept any form that was over 0.04 eV lower with no O–O or metal–metal bond. A wider search can still find lower ones. A sputtered or ALD film isn't made so, and its structure may differ.", "known_errors": "An initial-state shift can have the wrong sign beside a defect: in our first 450 or so defects, r²SCAN's hole added 0.4 to 1.0 eV at a hydroxyl, and took 0.3 to 1.0 eV from a metal with trapped electrons, 0.2 ± 0.1 from a hydride's metal and 0.1 ± 0.2 from an O beside a vacancy. Beside a charged defect that was alone, with no free carriers, the shifts would be roughly 0.2 eV higher for each positive charge and lower for each negative one, which can be 100% of them, and that isn't added. The few drawn atoms leave the zero of the shifts with a hole unsure by about 0.04 eV, or 8% of a shift of 0.5 eV. In five defects' cells, a cutoff of 600 eV or four k-points moved r²SCAN's shifts by at most 0.01 eV, or 2% of their mean size. Between gases, such shifts were within about 5% of those of PySCF with all electrons, though each metal had only two or three gases. No larger cell was tried, and no second code has repeated a film.", "lab_check": "Against hydroxyls' measured O 1s shifts in eight crystalline hydroxides and oxyhydroxides, r²SCAN's were 14% (0.16 eV) off on average, mostly too small, which passes our bar of 25%. LAK's and HSE06's were 12% off. In amorphous InGaZnO₄, ZnGa₂O₄ and ZnAl₂O₄, seven separations of O 1s from a metal's line, less the same in that metal's own oxide, were 92% (0.23 eV) off in r²SCAN, which misses that bar, though the sources themselves scatter by 0.1 to 0.3 eV. The shifts of metal–metal bonds in GaSe and InSe had the right sign and were 33% too small, but are too few for a test. No shift at a vacancy or a hydride was checked.", "series": "XPS shifts: added H atoms in amorphous InGaZnO₄ of low density (4.75 g/cm³)", "cell": {"name": "cell 1, site 143", "atoms_with_no_defect": "In24 Ga24 Zn24 O96", "side_Å": 13.92, "film's_density_g/cm³": 4.75}, "charge": "−1", "hydrogen_is": "H on metal", "atoms_within_4_Å_of_the_defect_or_described_below,_by_their_numbers_in_this_cell,_xyz_in_Å": "H 168: 0.00 0.00 0.00; Ga 24: 0.91 1.32 -0.13; In 22: -1.78 0.76 -1.06; O 124: -0.42 2.51 -0.84; O 144: 1.48 1.77 1.57; O 143: -0.86 -0.33 -2.69; O 123: 2.30 1.11 -1.30; O 105: -2.37 1.45 0.89; O 162: -2.93 -0.91 -1.03; O 112: 3.16 -0.81 1.13; Zn 66: -1.45 3.10 0.80; Zn 62: 1.85 1.17 -3.12; In 19: -2.20 -2.08 -2.55", "about_this_form": ["This form came from a search for H on metal, which usually isn't the lowest at this charge: in r²SCAN a hydroxyl beside a metal–metal bond is often lower."], "atoms": [{"line": "O 1s of atom 124", "is": "the most changed O within 4 Å", "neighbours_(and_how_many_O_each_metal_has)": "Ga at 1.92 Å (3 O), Zn at 2.03 Å (4 O), In at 2.23 Å (5 O), In at 2.33 Å (5 O)", "from_the_defect_Å": 2.68, "in_the_perfect_film": "Ga at 1.85 Å (4 O), Zn at 2.05 Å (4 O), In at 2.21 Å (5 O), In at 2.47 Å (5 O)", "moved_from_there_Å": 0.08, "initial-state_shift_in_r²SCAN_eV": 0.12, "of_which_the_change_from_the_perfect_film_eV": -0.44, "shift_with_the_hole_eV": {"r²SCAN": -0.04, "LAK": -0.03, "HSE06": -0.07}}, {"line": "Ga 2p of atom 24", "is": "the nearest metal to an H on metal", "neighbours": "O at 1.83, 1.85 and 1.92 Å; H at 1.61 Å; nearest metal In at 2.90 Å", "from_the_defect_Å": 1.61, "in_the_perfect_film": "O at 1.82, 1.84, 1.85 and 1.97 Å; nearest metal Ga at 3.03 Å", "moved_from_there_Å": 1.0, "initial-state_shift_in_r²SCAN_eV": 0.12, "of_which_the_change_from_the_perfect_film_eV": -0.23, "shift_with_the_hole_eV": {"r²SCAN": -0.02, "LAK": -0.01, "HSE06": -0.03}}], "other_atoms_within_4_Å": {"columns": "the atom (and its neighbours), its distance from the defect in Å, its initial-state shift in r²SCAN, and the change in that from the perfect film, in eV", "rows": ["In 22 (5 O and 1 H, was 5 O) 2.21 -0.53 -0.26", "O 144 (In2Ga2, was In2Ga) 2.79 0.24 0.22", "O 143 (In3) 2.85 -0.54 -0.18", "O 123 (InGaZn) 2.86 0.15 -0.19", "O 105 (InZn2) 2.92 -0.57 -0.18", "O 162 (In2Zn) 3.24 -0.59 -0.08", "O 112 (In3) 3.45 -0.37 0.08", "Zn 66 (4 O) 3.52 0.15 -0.11", "Zn 62 (3 O) 3.82 0.59 0.02", "In 19 (5 O) 3.95 -0.01 -0.03"]}, "initial-state_shifts_in_r²SCAN_of_the_cell's_96_O": {"mean_change_from_the_perfect_film_of_the_7_within_4_Å_eV": -0.11, "greatest_eV": {"here": 0.82, "at_the_same_sites_in_the_perfect_film": 1.22}, "number_over_+0.8_eV": {"here": 1, "at_the_same_sites_in_the_perfect_film": 2}}, "rough_addition_to_the_shifts_beside_the_defect_if_it_were_alone,_with_no_background_or_free_carriers,_as_a_point_charge_in_the_film's_calculated_static_permittivity_eV": -0.3, "mean_seconds_for_one_hole_on_16_vCPUs,_with_the_last_two_starting_from_r²SCAN's_orbitals": {"the start in PBEsol": 337, "r²SCAN": 482, "LAK": 522, "HSE06": 2682}, "run_times": ["r²SCAN ground state, with core levels and field gradients, in VASP, 2 runs (168 to 169 atoms): 685 to 769 s each on 16 vCPUs (AMD EPYC, Intel Xeon).", "single points with a core hole in r²SCAN, then LAK, then HSE06, in VASP, 2 runs (169 atoms): 3,198 to 4,851 s each on 16 vCPUs (AMD EPYC, Intel Xeon).", "LAK ground state, with core levels and field gradients, in VASP (169 atoms): 923 s on 16 vCPUs (AMD EPYC).", "HSE06 ground state, with core levels and field gradients, in VASP (169 atoms): 3,249 s on 16 vCPUs (AMD EPYC)."]}